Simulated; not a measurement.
{"formula": "YCrO3", "space_group": "Pnma", "property": "refractive index and optical absorption", "method": {"name": "r²SCAN+U by independent particles, moved to HSE06's gap, without excitons, local fields, phonons or spin–orbit coupling", "program": "dft", "known_error": "We have no test on magnets, and in our tests on 54 other crystals with direct gaps over 1.2 eV, it missed the refractive index measured below the gap by 3% on average."}, "notes": ["In a magnet one shift for all transitions is crude, and those within an ion's own shell, which colour many such crystals, are missing.", "The onsets share the error of HSE06's gap. In our tests on 44 magnetic insulators of 3d metals, HSE06 missed the measured gap, mostly an edge of absorption, by 0.7 eV on average, and was usually too wide.", "Coordinates of k are in the reciprocal axes of the conventional cell.", "The remaining notes are on the crystal's structure and ground state.", "In our tests on oxides, the gap in r²SCAN with a U missed measured ones by 0.5 eV on average, and was about as often too wide as too narrow.", "r²SCAN+U can choose the wrong magnetic order, or give one to a crystal that really has none."], "structure": {"cell": {"a": 5.532, "b": 7.548, "c": 5.246}, "sites": [["Y", "4c", 0.0671, 0.25, 0.4821], ["Cr", "4a", 0, 0, 0], ["O", "4c", 0.4638, 0.25, 0.6065], ["O", "8d", 0.1985, 0.5544, 0.6937]], "relaxed_in": "r²SCAN+U (U = 1 eV on Cr)", "starting_structure": "a calculated one from the Materials Project"}, "values": {"refractive_index_at_long_wavelengths": 2.09, "electronic_permittivity": 4.39, "refractive_index_at_589_nm": 2.14, "refractive_index_at_589_nm_by_polarisation": {"along a": 2.15, "along b": 2.12, "along c": 2.14}, "birefringence_at_long_wavelengths": 0.034, "birefringence_at_589_nm": 0.038, "abbe_number": 37, "onset_of_direct_absorption_at_1_per_μm_eV": 4.67, "onset_above_band_gap_eV": 0.24, "onset_of_direct_absorption_at_10_per_μm_eV": 5.25, "direct_absorption_at_589_nm_per_μm": 0, "efficiency_of_an_ideal_solar_cell_0.5_μm_thick_by_direct_absorption_percent": 0.0}, "ground_state": {"method": "r²SCAN+U", "program": "dft", "energy_above_hull_meV_per_atom": 0, "magnetic_order": "antiferromagnetic"}, "notes_on_the_results": {"notes": ["Every transition is moved up by 1.46 eV, which makes the least direct gap 4.50 eV, as in HSE06. The band gap in HSE06 is 4.43 eV, and without phonons nothing is absorbed between the two.", "The transition across r²SCAN+U's least direct gap, at the zone-boundary point k = (0.5, 0, 0.5), is forbidden or nearly so: its Kane energy 2|p|²/m is under 0.01 eV. The first transition at that point whose mean Kane energy is 1 eV or more lies 1.70 eV higher.", "Some polarisation reaches 1 per μm at 4.63 eV, and at 4.75 eV all of them do, a spread of 0.12 eV. By axis, it is first reached at 4.67 eV along a, 4.63 eV along b and 4.75 eV along c.", "Up to 12 eV, the mean ε₂, smoothed, has peaks of 0.96 at 5.3 eV, 3.4 at 6.3 eV, 5.9 at 7.7 eV and 6.4 at 9.8 eV."]}, "run_times": {"this_property": ["HSE06 single point with band energies (20 atoms, 32 k-points, bands at 2 k-points, spin-polarised): 86 s on 16 vCPUs (AMD EPYC).", "r²SCAN+U single point with independent-particle optics, 2 runs (20 atoms, 200 k-points, spin-polarised): 32 s (1 k-point for the optics, 70 empty bands) and 11 min (92 empty bands) on 16 vCPUs (AMD EPYC).", "Together these used 3.4 vCPU-hours."]}}